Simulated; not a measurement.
{"formula": "CaZnAl", "space_group": "Pnma", "property": "Bader charges", "method": {"name": "r²SCAN, with Bader's analysis of the density", "program": "our DFT code", "known_error": "In our tests on over 100 crystals, our DFT code's and VASP's mean charges of an element differed by 0.01 e in the median, and by about 0.3 e at most, in perchlorates, where our DFT code's match a calculation with all the electrons."}, "notes": ["A Bader charge is not an oxidation state: in a salt it's usually smaller, and in an alloy it also counts how the atoms share the space.", "Our own script averages the atoms' charges, and gives any maximum of the density on a bond between two like atoms of a non-metal or metalloid to those atoms.", "Electrons between the atoms, as in an electride, count as an atom's unless the density has a maximum there."], "structure": {"cell": {"a": 7.325, "b": 4.465, "c": 7.857}, "sites": [["Ca", "4c", 0.0037, 0.25, 0.1977], ["Zn", "4c", 0.3007, 0.25, 0.9048], ["Al", "4c", 0.1766, 0.25, 0.5773]], "relaxed_in": "r²SCAN", "starting_structure": "a calculated one from the Alexandria database"}, "values": {"mean_charges_e": {"Ca": 1.33, "Zn": -1.31, "Al": -0.03}, "mean_basin_volumes_Å3": {"Ca": 14.6, "Zn": 27.4, "Al": 22.2}}, "ground_state": {"method": "r²SCAN", "program": "our DFT code", "energy_above_hull_meV_per_atom": 1, "magnetic_order": "none"}, "run_times": {"this_property": ["Our DFT code, r²SCAN single point with Bader charges (12 atoms, 350 k-points): 11 s on 16 vCPUs (AMD EPYC)."]}}